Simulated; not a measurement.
{"formula": "Mg2Nb2O7", "space_group": "C2/m", "property": "Seebeck coefficient against doping and temperature", "of": {"carriers": "holes"}, "method": {"name": "Boltzmann equation at a constant relaxation time, on HSE06's bands with spin–orbit coupling, as our own script fitted them to its levels and r²SCAN's", "program": "The DFT code and BoltzTraP2 26.3.1"}, "notes": ["BoltzTraP2 interpolated the bands from 171 k-points that symmetry leaves distinct, and misses further points near the edges by about 1 meV.", "Each mass is that of one parabolic band with as many holes and the same conductivity or Seebeck coefficient.", "The values without an axis are for grains of all orientations side by side. In so low a symmetry the axes are the conductivity's principal ones, which are found anew at each doping and temperature.", "While one sign of carrier conducts, the coefficient depends on how the relaxation time changes with energy, and not on its length. The second set of values has scattering in proportion to the density of states, which in doped crystals missed measurements by more, nearly always falling short, and sometimes had the wrong sign.", "Doping only moves the Fermi level in the static crystal's bands, which is crude at 10²¹ per cm³. Phonon drag and polarons are left out, and whether the crystal can be so doped or so heated isn't calculated.", "The remaining notes are on the crystal's structure and ground state.", "In a wide-gap oxide of Ti, V, Nb, Ta, Mo or W, the gap in r²SCAN is typically 0 to 15% below the measured edge of absorption, by our tests."], "caution": "Some of these results are doubtful; see the notes after them.", "values": {"net_doping_per_cm3": [1e+18, 1e+19, 1e+20, 1e+21], "seebeck_coefficient_microvolt_per_K": {"300 K": [574, 377, 192, 80], "600 K": [690, 492, 299, 136], "900 K": [757, 559, 362, 179]}, "seebeck_coefficient_with_scattering_by_density_of_states_microvolt_per_K": {"300 K": [512, 315, 134, -8], "600 K": [606, 408, 214, 42], "900 K": [670, 472, 275, 90]}, "seebeck_coefficient_by_axis_microvolt_per_K": {"best conducting": {"300 K": [573, 376, 191, 79], "600 K": [689, 491, 298, 134], "900 K": [755, 557, 360, 177]}, "second": {"300 K": [579, 382, 198, 91], "600 K": [701, 503, 310, 145], "900 K": [762, 564, 367, 180]}, "third": {"300 K": [566, 369, 180, 34], "600 K": [660, 463, 268, 105], "900 K": [748, 550, 355, 188]}}, "conductivity_over_relaxation_time_1e18_per_ohm_m_s": {"300 K": [0.017, 0.17, 1.7, 13], "600 K": [0.013, 0.13, 1.3, 10], "900 K": [0.0092, 0.092, 0.9, 7.5]}, "conductivity_over_relaxation_time_by_axis_1e18_per_ohm_m_s": {"best conducting": {"300 K": [0.029, 0.29, 2.8, 21], "600 K": [0.022, 0.22, 2.1, 16], "900 K": [0.015, 0.15, 1.5, 12]}, "second": {"300 K": [0.017, 0.17, 1.7, 14], "600 K": [0.014, 0.14, 1.4, 11], "900 K": [0.01, 0.1, 0.99, 8.5]}, "third": {"300 K": [0.0057, 0.057, 0.54, 3.0], "600 K": [0.0037, 0.037, 0.35, 2.2], "900 K": [0.0023, 0.023, 0.22, 1.7]}}, "fermi_level_below_the_valence_band_top_eV": {"300 K": [-0.11, -0.05, 0.02, 0.15], "600 K": [-0.28, -0.16, -0.04, 0.11], "900 K": [-0.5, -0.32, -0.14, 0.06]}, "conductivity_mass_in_electron_masses": {"300 K": [1.6, 1.6, 1.7, 2.2], "600 K": [2.1, 2.1, 2.2, 2.8], "900 K": [3.1, 3.1, 3.1, 3.7]}, "seebeck_mass_in_electron_masses": {"300 K": [1.9, 1.9, 1.9, 2.8], "600 K": [2.3, 2.3, 2.4, 2.7], "900 K": [2.6, 2.6, 2.6, 2.7]}, "highest_power_factor_over_relaxation_time_1e10_W_per_m_K2_s": {"300 K": 8.2, "600 K": 19, "900 K": 24}, "doping_at_that_power_factor_per_cm3": {"300 K": 1e+21, "600 K": 8e+20, "900 K": 1e+21}, "seebeck_coefficient_at_that_power_factor_microvolt_per_K": {"300 K": 80, "600 K": 152, "900 K": 179}, "with_a_coefficient_of_at_least_100_microvolt_per_K": {"highest_power_factor_over_relaxation_time_1e10_W_per_m_K2_s": {"300 K": 7.5}, "doping_at_that_power_factor_per_cm3": {"300 K": 5e+20}, "seebeck_coefficient_at_that_power_factor_microvolt_per_K": {"300 K": 101}}, "gap_of_these_bands_eV": 4.98}, "structure": {"cell": {"a": 6.596, "b": 8.725, "c": 5.274, "beta": 102.08}, "sites": [["Mg", "4g", 0, 0.3156, 0], ["Nb", "4i", 0.2536, 0, 0.3903], ["O", "2c", 0, 0, 0.5], ["O", "4i", 0.4394, 0, 0.7283], ["O", "8j", 0.2218, 0.1759, 0.1985]], "relaxed_in": "r²SCAN", "starting_structure": "a calculated one from the Alexandria database"}, "ground_state": {"method": "r²SCAN", "program": "dft", "energy_above_hull_meV_per_atom": 65, "magnetic_order": "none"}, "notes_on_the_results": {"notes": ["The bands are r²SCAN's, corrected by a fit to HSE06's own levels at 59 k-points. Near the edges the fit misses a point that is left out of it by about 2 meV, on average.", "The bands have a gap of 4.98 eV, against a gap of 3.90 eV in r²SCAN with spin–orbit coupling.", "Within 0.3 eV of their top, the valence bands have maxima at Γ (one valley) and at the zone-boundary point k = (0, 1, 0) (one valley, 0.15 eV lower). Here k is in the reciprocal axes of the conventional cell. Valleys with a barrier of under 15 meV between them count as one.", "The highest power factor is sought among the dopings of 10¹⁷ to 10²¹ per cm³ that give the coefficient the carriers' own sign, and leave the Fermi level within 0.5 eV of the gap. At 300 and 900 K it is still rising at one of those limits. At 300 K its coefficient is under 100 μV/K in size, so the carriers' own conduction of heat would leave a poor thermoelectric.", "The remaining notes are on the crystal's structure and ground state.", "Another structure of this formula, one built by analogy with a form of Mg₂V₂O₇, in space group P-1, lies 20 meV per atom below the crystal."], "on_the_method": {"known_error": "In our only tests with gaps over 1 eV in r²SCAN, on three oxides and TiCoSb, whose gaps reach 2.2 eV, it fell short of all 14 measured coefficients, typically by a third."}}, "run_times": {"this_property": ["r²SCAN+SOC single point with band energies, 3 runs (11 atoms, 75 k-points): from 8 s (bands at 11 k-points) to 24 s (bands at 122 k-points) on 16 vCPUs (AMD EPYC), summing to 48 s.", "Gaussian-process model of a hybrid's correction to the bands, 3 runs: 2 s each on 4 vCPUs, summing to 6 s.", "HSE06+SOC single point with band energies, 2 runs (11 atoms, 24 k-points, light settings): 78 s (bands at 20 k-points) and 1.8 min (bands at 28 k-points) on 16 vCPUs (AMD EPYC).", "BoltzTraP2, band interpolation and Boltzmann transport (11 atoms, 9 bands, 171 irreducible k-points): 6 s on 4 vCPUs (AMD EPYC).", "BoltzTraP2, band interpolation and search for valleys (11 atoms, 9 bands, 171 irreducible k-points): 2 s on 4 vCPUs (AMD EPYC).", "Together these used 63 vCPU-minutes."]}}